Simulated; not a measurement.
{"material": "amorphous Si₇₄Zr₁₆B₁₀ oxide", "family": "silicate glasses and oxynitrides", "design": {"base": "Si", "second": "B", "second_percent": 10, "third": "Zr", "third_percent": 16, "fourth": null, "fourth_percent": 0, "nitrogen": 0}, "nominal_atomic_percent": {"B": 3.39, "O": 66.1, "Si": 25.08, "Zr": 5.42}, "method": "One cell of this glass, which learned potentials quenched from the melt and DFT then relaxed. One cell's values scatter about the glass's. Springs kept the hot anions from pairing. So fast a quench leaves more disorder than a real glass has, and the composition may really crystallise or unmix. VASP then calculated the cells in r²SCAN+rVV10 at one k-point, without spin. A learned potential proposes how the ions follow a strain or a field, and directions in which it slides are pinned. That can leave one cell's modulus a fifth too high. The moduli are Voigt's averages, an upper bound. Neighbours are counted within 1.32 times the cation's usual distance to its three nearest anions, and their means are over the cations. The mean bond length averages each kind of bond's median. The formation energy is from the elements' crystals and molecules, with no correction. The electrons' responses are plain r²SCAN's. The spectrum is of independent electrons on a finer mesh, with the empty bands raised by HSE06's shift. Tauc's line is fitted where α is 30,000 to 200,000 per cm, and no gap is given where it ends well below the cells' lowest transitions. The index is at 633 nm, from ε∞ in a finite field, with that spectrum's dispersion.", "check_against_measurements": {"summary": "Against measurements on dense films and bulk glasses of oxides and oxynitrides, this method's mean error, and its root-mean-square error in a change, were: density 1% low and 5% (45 cases); Young's modulus 18% low and 21% (29 cases); index 1% high and 3% (34 cases); dielectric constant κ 3% low and 37% (76 cases); Tauc gap 13% low and 23% (31 cases, and 1 with no value). Over amorphous materials of all sorts, they were 1% high and 2% for 50 bond lengths, and 1% high and 13% for 53 coordination numbers. No formation energy or thermal conductivity was compared.", "properties": {"density": {"bar": "met", "least_change_taken_as_resolved": "12%"}, "Young's modulus": {"bar": "missed, with an error in a change of 21% (23% among films), against a bar of 11% and 64% for predicting no change", "least_change_taken_as_resolved": "26%"}, "refractive index": {"bar": "missed, with an error in a change of 4.1% among films, against a bar of 3.5% and 19% for predicting no change", "least_change_taken_as_resolved": "7%"}, "dielectric constant κ": {"bar": "missed, with an error in a change of 37% (45% among films), against a bar of 15% and 90% for predicting no change", "least_change_taken_as_resolved": "45%"}, "Tauc gap": {"bar": "missed, with an error in a change of 23%, against a bar of 9% and 39% for predicting no change", "least_change_taken_as_resolved": "26%"}, "mean bond length": {"bar": "missed, with an error in a change of 2.7% among films, against a bar of 2% and 22% for predicting no change", "least_change_taken_as_resolved": "4%"}, "mean coordination number": {"bar": "missed, with an error in a change of 13% (15% among films), against a bar of 10% and 69% for predicting no change", "least_change_taken_as_resolved": "17%"}}}, "caution": "Some of these results are doubtful; see the notes after them.", "atoms_in_the_cell": {"B": 4, "O": 66, "Si": 25, "Zr": 5}, "density_g_per_cm3": 2.618, "youngs_modulus_gpa": 49.933, "mean_coordination": 4.059, "mean_bond_length_angstrom": 1.684, "formation_energy_ev_per_atom": -2.95, "static_dielectric_constant": 5.255, "refractive_index": 1.565, "tauc_gap_ev": 5.771, "bulk_modulus_gpa": 22.399, "shear_modulus_gpa": 22.124, "electronic_dielectric_constant": 2.412, "hse06_gap_between_levels_at_gamma_ev": 5.628, "failures": [], "structure_from_the_learned_potential": {"cubic_cell_side_angstrom": 11.294, "positions_angstrom": {"B": [[11.118, 10.522, 1.372], [1.166, 3.23, 11.123], [3.188, 8.262, 1.694], [11.205, 5.644, 1.671]], "O": [[5.616, 10.75, 0.502], [10.134, 5.799, 2.605], [0.014, 6.636, 0.756], [7.837, 8.266, 8.525], [2.79, 7.103, 1.823], [3.663, 0.851, 1.758], [3.988, 5.947, 3.916], [7.395, 1.425, 0.621], [7.095, 4.301, 7.345], [8.716, 7.526, 0.71], [8.224, 3.43, 2.241], [6.261, 8.545, 4.32], [8.459, 9.474, 3.422], [2.079, 2.386, 0.408], [11.213, 2.724, 10.853], [7.463, 0.229, 4.932], [5.774, 2.247, 5.841], [7.934, 10.599, 10.394], [2.87, 10.836, 8.092], [5.024, 7.042, 6.068], [9.904, 4.86, 4.85], [8.027, 6.768, 3.865], [2.302, 3.361, 4.083], [10.991, 0.198, 0.425], [1.48, 4.474, 10.675], [6.204, 4.876, 4.958], [3.182, 10.981, 10.725], [10.026, 11.027, 4.792], [8.291, 8.659, 5.928], [0.799, 4.681, 1.852], [5.997, 9.333, 6.891], [3.569, 9.486, 1.56], [2.867, 4.347, 8.511], [5.628, 3.539, 9.222], [6.403, 1.8, 3.132], [0.264, 10.797, 2.645], [3.093, 0.987, 5.376], [3.806, 5.799, 10.547], [1.229, 9.023, 9.456], [7.835, 3.015, 5.017], [3.897, 8.165, 9.348], [3.596, 1.756, 9.127], [6.097, 0.99, 9.666], [8.103, 10.746, 7.757], [4.76, 2.393, 0.062], [11.01, 7.904, 7.551], [1.081, 6.066, 4.139], [10.527, 7.474, 4.858], [10.193, 7.765, 10.078], [10.833, 9.214, 1.045], [8.748, 0.779, 2.728], [5.541, 6.113, 8.644], [7.711, 5.299, 9.726], [1.073, 0.805, 9.522], [2.377, 8.409, 7.147], [1.59, 5.668, 6.617], [9.665, 1.086, 9.534], [5.955, 7.456, 10.842], [4.027, 9.391, 5.166], [0.719, 1.316, 4.602], [4.016, 4.596, 6.241], [1.809, 6.631, 9.142], [1.111, 9.991, 5.114], [10.233, 10.04, 8.99], [3.742, 3.706, 1.963], [1.846, 2.972, 6.542]], "Si": [[6.612, 3.658, 5.987], [2.525, 4.392, 6.937], [2.644, 0.452, 9.382], [6.503, 4.804, 8.785], [6.795, 1.663, 4.69], [3.544, 2.383, 1.126], [2.015, 2.179, 5.11], [4.796, 6.909, 9.877], [6.755, 0.275, 10.968], [8.942, 10.971, 9.134], [2.388, 8.109, 8.759], [8.677, 10.988, 3.941], [11.059, 1.168, 10.412], [0.251, 11.099, 4.249], [4.999, 2.19, 9.786], [10.269, 7.834, 0.445], [2.474, 5.293, 9.748], [7.863, 8.286, 4.382], [5.315, 8.575, 5.615], [7.719, 1.904, 2.112], [4.736, 5.679, 5.266], [11.006, 8.651, 8.962], [4.023, 10.887, 0.797], [10.762, 6.062, 4.131], [7.582, 9.253, 7.272]], "Zr": [[8.322, 4.808, 3.712], [2.789, 10.498, 6.16], [7.835, 7.234, 10.215], [0.906, 7.425, 6.035], [2.523, 4.958, 2.93]]}}, "structure_relaxed_by_dft": {"cubic_cell_side_angstrom": 11.271, "positions_angstrom": {"B": [[11.12, 10.44, 1.408], [1.142, 3.224, 11.167], [3.131, 8.277, 1.738], [11.184, 5.599, 1.617]], "O": [[5.609, 10.698, 0.526], [10.131, 5.772, 2.57], [11.25, 6.56, 0.666], [7.707, 8.287, 8.482], [2.706, 7.127, 1.863], [3.698, 0.881, 1.791], [3.922, 5.996, 3.944], [7.409, 1.378, 0.612], [7.017, 4.386, 7.262], [8.684, 7.517, 0.708], [8.219, 3.426, 2.201], [6.252, 8.567, 4.241], [8.484, 9.467, 3.394], [2.113, 2.436, 0.465], [11.165, 2.671, 10.981], [7.453, 0.218, 4.92], [5.745, 2.235, 5.809], [7.923, 10.516, 10.37], [2.847, 10.807, 8.106], [5.129, 7.021, 6.041], [9.84, 4.885, 4.837], [8.026, 6.771, 3.85], [2.328, 3.322, 4.059], [10.968, 0.11, 0.438], [1.404, 4.422, 10.579], [6.18, 4.847, 4.846], [3.171, 10.981, 10.744], [10.019, 11.006, 4.818], [8.233, 8.679, 5.907], [0.828, 4.652, 1.805], [5.917, 9.404, 6.79], [3.534, 9.493, 1.604], [2.921, 4.355, 8.501], [5.68, 3.499, 9.179], [6.405, 1.786, 3.105], [0.29, 10.743, 2.678], [3.12, 0.953, 5.372], [3.742, 5.781, 10.596], [1.197, 9.005, 9.436], [7.813, 3.009, 5.001], [3.859, 8.156, 9.392], [3.597, 1.76, 9.122], [6.083, 0.945, 9.656], [8.021, 10.776, 7.739], [4.782, 2.406, 0.063], [11.02, 7.843, 7.507], [1.057, 6.022, 4.128], [10.526, 7.505, 4.807], [10.131, 7.801, 10.038], [10.862, 9.12, 1.102], [8.773, 0.802, 2.74], [5.447, 6.087, 8.66], [7.691, 5.343, 9.661], [1.07, 0.834, 9.549], [2.403, 8.388, 7.146], [1.7, 5.689, 6.571], [9.64, 1.055, 9.569], [5.914, 7.422, 10.867], [3.938, 9.257, 5.071], [0.741, 1.298, 4.627], [4.09, 4.571, 6.225], [1.787, 6.611, 9.127], [1.127, 9.952, 5.154], [10.185, 10.016, 8.837], [3.822, 3.741, 1.988], [1.901, 2.976, 6.529]], "Si": [[6.56, 3.661, 5.937], [2.59, 4.393, 6.925], [2.637, 0.463, 9.39], [6.471, 4.819, 8.743], [6.783, 1.651, 4.67], [3.589, 2.413, 1.153], [2.048, 2.157, 5.113], [4.741, 6.882, 9.914], [6.75, 0.226, 10.953], [8.907, 10.943, 9.1], [2.368, 8.091, 8.758], [8.685, 10.975, 3.941], [11.027, 1.144, 10.456], [0.268, 11.058, 4.279], [5.015, 2.176, 9.766], [10.241, 7.803, 0.43], [2.445, 5.268, 9.735], [7.856, 8.293, 4.348], [5.295, 8.557, 5.53], [7.727, 1.893, 2.092], [4.753, 5.682, 5.236], [10.966, 8.632, 8.897], [4.021, 10.879, 0.834], [10.713, 6.066, 4.105], [7.494, 9.292, 7.232]], "Zr": [[8.273, 4.803, 3.676], [2.834, 10.442, 6.169], [7.779, 7.269, 10.19], [0.946, 7.427, 5.976], [2.522, 4.939, 2.932]]}}, "notes_on_the_results": {"known_limit": "Over the 6 cells of amorphous Si₇₄Zr₁₆B₁₀ oxide, 2 of the 20 B atoms have only two neighbours. The learned potential's fast quench often leaves such atoms, so boron's coordination here, and the properties that depend on it, needn't be a real glass's."}, "run_times": ["melt and quench on the learned potential PET-MAD-S 1.6, 6 runs (98 to 100 atoms): 3,098 to 3,326 s each on 4 vCPUs (Intel Xeon).", "r²SCAN+rVV10 relaxation in VASP, 6 runs (98 to 100 atoms): 312 to 757 s each on 16 vCPUs (AMD EPYC).", "r²SCAN response to a field in VASP, 4 runs (98 to 100 atoms): 918 to 2,392 s each on 16 vCPUs (AMD EPYC, Intel Xeon).", "r²SCAN+rVV10 force constants in VASP, 4 runs (98 to 100 atoms): 479 to 672 s each on 16 vCPUs (AMD EPYC, Intel Xeon).", "r²SCAN+rVV10 elastic constants in VASP, 6 runs (98 to 100 atoms): 685 to 1,721 s each on 16 vCPUs (AMD EPYC, Intel Xeon).", "HSE06 levels in VASP, 4 runs (98 to 100 atoms): 134 to 188 s each on 16 vCPUs (AMD EPYC, Intel Xeon).", "r²SCAN optical spectrum in VASP, 4 runs (98 to 100 atoms): 443 to 1,215 s each on 16 vCPUs (AMD EPYC, Intel Xeon).", "r²SCAN response to a field in VASP (again, by damped steps, as the Born charges had missed their sum rule) (100 atoms): 1,841 s on 16 vCPUs (Intel Xeon)."]}